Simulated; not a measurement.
{"formula": "C12H20N2O2S", "space_group": "P2_1", "property": "spin–orbit splittings at the band edges", "method": {"name": "r²SCAN with spin–orbit coupling", "program": "dft", "known_error": "In our tests on 11 semiconductors with no atom heavier than tellurium, r²SCAN's split-off energies were typically 5% under the measured ones (in Carrier and Wei, arXiv:cond-mat/0403409), while its gaps are usually too narrow, and its spin splittings have had only one test against measurement (Sakano et al., arXiv:1205.3005)."}, "notes": ["The bands, and so the gap, were made self-consistent with spin–orbit coupling, with no atom moved.", "Coordinates of k are in the reciprocal axes of the conventional cell.", "The remaining notes are on the crystal's structure and ground state.", "In a crystal of molecules, the gap in r²SCAN+rVV10 was typically 35 to 45% narrower than by G₀W₀ in our tests."], "structure": {"cell": {"a": 5.117, "b": 8.435, "c": 15.588, "beta": 95.67}, "sites": [["C", "2a", 0.0339, 0, 0.0812], ["C", "2a", 0.0284, 0.5604, 0.7625], ["C", "2a", 0.0678, 0.1234, 0.1533], ["C", "2a", 0.0583, 0.1178, 0.5396], ["C", "2a", 0.0758, 0.7825, 0.1915], ["C", "2a", 0.1114, 0.9052, 0.2635], ["C", "2a", 0.1744, 0.8464, 0.109], ["C", "2a", 0.1861, 0.7628, 0.6671], ["C", "2a", 0.2573, 1.0042, 0.5842], ["C", "2a", 0.2546, 0.8496, 0.882], ["C", "2a", 0.4188, 0.0857, 0.6585], ["C", "2a", 0.4257, 0.932, 0.5194], ["H", "2a", 0.0482, 0.5621, 0.5166], ["H", "2a", 0.0824, 0.653, 0.4159], ["H", "2a", 0.0346, 0.8622, 0.3222], ["H", "2a", 0.1087, 0.0484, 0.0234], ["H", "2a", 0.133, 0.2526, 0.8216], ["H", "2a", 0.1437, 0.7595, 0.057], ["H", "2a", 0.1564, 0.223, 0.5181], ["H", "2a", 0.1763, 0.4773, 0.9344], ["H", "2a", 0.1989, 0.2192, 0.3186], ["H", "2a", 0.1774, 0.6726, 0.2114], ["H", "2a", 0.2404, 0.5401, 0.7736], ["H", "2a", 0.2763, 0.1543, 0.1664], ["H", "2a", 0.2925, 0.1236, 0.7072], ["H", "2a", 0.3208, 0.9305, 0.28], ["H", "2a", 0.3046, 0.8584, 0.4737], ["H", "2a", 0.3869, 0.8672, 0.1193], ["H", "2a", 0.415, 0.3616, 0.4488], ["H", "2a", 0.4297, 0.5079, 0.3111], ["H", "2a", 0.4884, 0.6909, 0.3659], ["H", "2a", 0.4909, 0.527, 0.5169], ["O", "2a", 0.0868, 0.8833, 0.6177], ["O", "2a", 0.42, 0.7319, 0.6831], ["N", "2a", 0.0128, 0.178, 0.3048], ["N", "2a", 0.0685, 0.7659, 0.8725], ["S", "2a", 0.4906, 0.9711, 0.8987]], "relaxed_in": "r²SCAN+rVV10", "starting_structure": "a measured one from the Crystallography Open Database"}, "values": {"r²SCAN_gap_without_the_coupling_eV": 4.59, "r²SCAN_gap_with_the_coupling_eV": 4.59, "valence_top_at": "near k = (0.5, 0.33, 0)", "conduction_bottom_at": "zone-boundary point k = (0.5, 0, −0.5)", "valence_spin_splitting_meV": 9, "conduction_spin_splitting_meV": 0, "conduction_spin_splitting_coefficient_α_eV_Å": "under 0.05"}, "ground_state": {"method": "r²SCAN+rVV10", "program": "dft", "energy_above_hull_meV_per_atom": 127, "magnetic_order": "none"}, "notes_on_the_results": {"notes": ["Without the coupling, neither edge is a threefold level that lies clear of the other bands, so no split-off energy is given.", "Spins at the valence edge: the band's two branches lie 8.9 meV apart. The edge lies 0.124 Å⁻¹ from the zone-boundary point k = (0.5, 0.5, 0), where time reversal makes them meet, and 7.3 meV higher than the band there. The mean of the two branches is higher at the edge too, and without the coupling the edge already lies 0.08 Å⁻¹ from that point. So it has been moved by something besides the splitting, and no linear coefficient describes it. Close to that point the band's branches part by 2αk, with α of 0.13 eV Å along [0 1 0] and next to nothing across it, which doesn't count as the edge's.", "Spins at the conduction edge: the band's two branches lie within 1 meV of each other. Near the zone-boundary point k = (0.5, 0, −0.5) they have no splitting that is linear in k, or one with a coefficient under 0.05 eV Å. The fit gives about 0.006, which is too small to be resolved here."]}, "run_times": {"this_property": ["r²SCAN single point, 2 runs (74 atoms): 14 s (16 k-points) and 46 s (72 k-points) on 16 vCPUs (Intel Xeon).", "r²SCAN single point with band energies, 3 runs (74 atoms, 16 k-points): from 35 s (bands at 24 k-points) to 78 s (bands at 37 k-points) on 16 vCPUs (Intel Xeon), summing to 2.9 min.", "r²SCAN+SOC single point with band energies (74 atoms, 16 k-points, with a search for the band edges over many further k-points): 4.4 min on 16 vCPUs (Intel Xeon).", "Together these used 2.2 vCPU-hours."]}}